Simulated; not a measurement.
{"formula": "CuZrF6", "space_group": "C2/m", "property": "phonon spectrum", "method": {"name": "harmonic phonons by finite displacements in r²SCAN", "program": "Our DFT code for the forces and phonopy 4.13 for the interpolation, with our own scripts for the force constants and sums", "known_error": "In our tests of r²SCAN, 11 of 136 crystals with a measured structure had an imaginary mode, and in 7 crystals whose lowest mode was at 20i to 73i cm⁻¹, VASP's lay within 9 cm⁻¹ of it."}, "notes": ["The force constants are from frozen waves at 8 distinct wavevectors, on a superlattice that is at least 11 Å across.", "Its magnetic state has less symmetry than its space group, as has any distortion that comes with it, which can split modes, and where it makes two kinds of one named point, the softer is listed.", "The LO–TO splitting is from Born charges and ε∞ found by perturbation theory in our DFT code with PBEsol+U, on the crystal as relaxed in PBEsol+U, with a U of 7 eV on Cu, so the longitudinal modes and the highest frequency are less sure than the rest.", "The zone's boundary is listed only where a wave doubles the cell.", "The dispersion's lines are in the reciprocal axes of the conventional cell, and run from Γ up to the wave that doubles the primitive cell. A point with * is interpolated, which is least sure for the lowest branches, and can make a real mode imaginary. At ζ = 0 the longitudinal modes have their shift for that direction. The moments make some equivalent directions unlike. Each line is only one of those, and its indices don't say which.", "A negative frequency is an imaginary one.", "Wavevectors q are in the reciprocal axes of the conventional cell. After ≡ comes the shortest equivalent one.", "The remaining notes are on the crystal's structure and ground state.", "r²SCAN can choose the wrong magnetic order, or give one to a crystal that really has none."], "caution": "Some of these results are doubtful; see the notes after them.", "structure": {"cell": {"a": 7.774, "b": 7.913, "c": 5.615, "beta": 132.8}, "sites": [["Cu", "2a", 0, 0, 0], ["Zr", "2b", 0, 0.5, 0], ["F", "4g", 0, 0.2441, 0], ["F", "4i", 0.2012, 0, 0.9163], ["F", "4i", 0.3082, 0, 0.5251]], "relaxed_in": "r²SCAN", "starting_structure": "a calculated one from the Materials Project"}, "values": {"has_imaginary_modes": true, "most_imaginary_frequency_cm-1": -37, "most_imaginary_at": "q = (0, 0, 1/2)", "highest_frequency_cm-1": 663, "optical_frequencies_at_gamma_cm-1": [-36, -27, 96, 119, 120, 150, 169, 192, 200, 221, 226, 241, 254, 303, 322, 373, 492, 513, 519, 519, 661], "frequencies_at_zone_boundary_cm-1": {"q = (0, 0, 1/2)": [-37, 39, 41, 101, 113, 121, 130, 132, 149, 170, 190, 192, 197, 202, 248, 258, 313, 340, 375, 513, 519, 547, 586, 643], "q = (1/2, 1/2, 0)": [-31, 70, 81, 87, 103, 134, 135, 149, 155, 169, 201, 203, 217, 222, 236, 267, 272, 276, 349, 490, 517, 533, 652, 654], "q = (1, 0, 1/2)": [-31, 60, 60, 90, 126, 130, 138, 156, 166, 171, 176, 178, 184, 202, 235, 241, 323, 360, 440, 514, 519, 532, 593, 626], "q = (1/2, 1/2, 1/2)": [-28, 71, 76, 94, 98, 122, 124, 148, 167, 191, 192, 201, 216, 221, 223, 259, 260, 294, 348, 498, 516, 533, 652, 657], "q = (1, 0, 0) ≡ (0, 1, 0)": [58, 61, 86, 98, 107, 122, 142, 149, 164, 167, 174, 181, 194, 199, 229, 245, 335, 344, 471, 513, 521, 525, 588, 623]}, "dispersion_cm-1": {"(ζ, 0, 0)": {"ζ = 0": [-36, -27, 0, 0, 0, 96, 119, 123, 153, 177, 200, 221, 226, 241, 243, 254, 303, 326, 373, 492, 517, 519, 644, 661], "ζ = 1/4*": [-11, 30, 41, 54, 61, 103, 124, 140, 148, 174, 199, 213, 222, 239, 248, 248, 299, 310, 369, 496, 515, 518, 639, 661], "ζ = 1/2*": [55, 61, 74, 91, 107, 127, 129, 134, 150, 173, 193, 203, 213, 232, 234, 257, 274, 323, 377, 501, 512, 520, 630, 653], "ζ = 3/4*": [71, 79, 82, 90, 107, 135, 136, 143, 151, 180, 180, 189, 201, 209, 222, 249, 316, 337, 430, 502, 516, 523, 617, 630], "ζ = 1": [58, 61, 86, 98, 107, 122, 142, 149, 164, 167, 174, 181, 194, 199, 229, 245, 335, 344, 471, 513, 521, 525, 588, 623]}, "(0, ζ, 0)": {"ζ = 0": [-36, -27, 0, 0, 0, 96, 119, 129, 150, 169, 192, 221, 226, 241, 244, 254, 303, 322, 373, 492, 513, 519, 655, 661], "ζ = 1/4*": [-13, 20, 29, 36, 60, 104, 121, 130, 150, 168, 191, 218, 226, 242, 247, 250, 278, 324, 388, 490, 513, 520, 650, 663], "ζ = 1/2*": [37, 42, 66, 84, 86, 120, 126, 150, 150, 167, 185, 211, 213, 225, 239, 243, 276, 329, 421, 489, 513, 521, 638, 657], "ζ = 3/4*": [52, 56, 91, 95, 114, 120, 133, 152, 156, 171, 175, 179, 197, 214, 231, 245, 319, 333, 461, 497, 513, 524, 613, 636], "ζ = 1": [58, 61, 86, 98, 107, 122, 142, 149, 164, 167, 174, 181, 194, 199, 229, 245, 335, 344, 471, 513, 521, 525, 588, 623]}, "(0, 0, ζ)": {"ζ = 0": [-36, -27, 0, 0, 0, 96, 119, 120, 152, 191, 200, 213, 226, 236, 241, 254, 303, 328, 373, 492, 513, 519, 642, 661], "ζ = 1/8*": [-35, 8, 14, 23, 45, 103, 122, 123, 153, 187, 199, 202, 222, 232, 241, 255, 305, 330, 373, 497, 513, 519, 636, 660], "ζ = 1/4*": [-36, 22, 28, 65, 81, 121, 128, 129, 156, 162, 194, 198, 210, 222, 243, 256, 309, 335, 374, 510, 515, 519, 620, 656], "ζ = 3/8*": [-37, 35, 38, 97, 107, 117, 133, 135, 143, 164, 193, 196, 198, 210, 246, 257, 312, 339, 375, 513, 519, 533, 599, 648], "ζ = 1/2": [-37, 39, 41, 101, 113, 121, 130, 132, 149, 170, 190, 192, 197, 202, 248, 258, 313, 340, 375, 513, 519, 547, 586, 643]}}, "density_of_states": {"bin_width_cm-1": 40, "percent_of_modes": [2, 10, 10, 14, 11, 14, 6, 4, 3, 2, 1, 0, 7, 5, 0, 3, 5], "percent_imaginary": 0.7}, "mean_frequency_cm-1": null, "zero_point_energy_meV_per_atom": null, "vibrational_entropy_J_per_K_mol_atoms": null, "isochoric_heat_capacity_J_per_K_mol_atoms": null}, "ground_state": {"method": "r²SCAN", "program": "our DFT code", "energy_above_hull_meV_per_atom": 49, "magnetic_order": "antiferromagnetic"}, "notes_on_the_results": {"notes": ["There are imaginary modes at 7 of the 8 wavevectors that were calculated. The lowest calculated mode is 37i cm⁻¹ at q = (0, 0, 1/2). It has 100% of its kinetic energy on F. F moves furthest. So the crystal would distort at 0 K, unless zero-point motion prevents it. Heat can make such a structure stable, which harmonic phonons can't show.", "The optical frequencies at Γ are without the shift of the longitudinal modes, which takes none above the highest.", "The sums over the modes don't count as values, since they need every mode to be real. With every imaginary mode, which is 0.7% of all, taken as a real one of the same size, the sums over the zone give a mean frequency of 258 cm⁻¹, a zero-point energy of 48.0 meV per atom, and at 298 K an entropy of 28.2 and a heat capacity of 21.2 J/(K·mol of atoms). The lowest gap in the spectrum runs from 473 to 488 cm⁻¹.", "The forces are those of its calculated antiferromagnetic order at 0 K.", "The remaining notes are on the crystal's structure and ground state.", "Started from a learned potential's guess instead, DFT relaxes the crystal into another form, with space group P-1 and 14.32 Å³ per atom, which is 5 meV per atom lower.", "Without a U, the gap in r²SCAN of a compound with moments on an open d shell can be several times too narrow."]}, "run_times": {"this_property": ["Our DFT code, r²SCAN single point, 124 runs (spin-polarised): from 13 s (16 atoms, 96 k-points) to 55 s (32 atoms, 48 k-points) on 16 vCPUs (AMD EPYC), summing to 78 min.", "Our DFT code, PBEsol+U single point, 4 runs (16 atoms, spin-polarised): from 8 s to 15 s (both of those: 24 k-points, light settings) on 4 vCPUs (AMD EPYC), summing to 52 s.", "Our DFT code, PBEsol+U single point (16 atoms, 168 k-points, spin-polarised): 19 s on 16 vCPUs (AMD EPYC).", "Our DFT code, PBEsol+U search for the lowest filling of the orbitals, 2 runs (16 atoms, 12 k-points, spin-polarised, light settings): 7 to 27 s each on 4 vCPUs (AMD EPYC).", "Our DFT code, PBEsol+U relaxation (16 atoms, 32 k-points, spin-polarised, 12 steps): 23 s on 16 vCPUs (AMD EPYC).", "Our DFT code, PBEsol+U single point with band energies, 2 runs (16 atoms, 168 k-points, spin-polarised): 21 s (bands at 144 k-points) and 29 s (bands at 73 k-points) on 16 vCPUs (AMD EPYC).", "Our DFT code, PBEsol+U DFPT permittivity and Born charges with their ground state (16 atoms, 40 k-points, further k-points of its own for the field's response, spin-polarised): 50 s on 16 vCPUs (AMD EPYC).", "phonopy, phonon spectrum and thermal properties from given force constants (8 atoms): 3 s on 4 vCPUs (Intel Xeon).", "phonopy, phonon density of states from given force constants (8 atoms): 2 s on 4 vCPUs (Intel Xeon).", "phonopy, phonon dispersion from given force constants (8 atoms): 1 s on 4 vCPUs (Intel Xeon).", "Together these used 22 vCPU-hours."]}}